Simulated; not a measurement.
{"formula": "TiRhIn5", "space_group": "P4/mmm", "property": "plasma frequency and Fermi velocity", "method": {"name": "r²SCAN", "program": "The DFT code and BoltzTraP2 26.3.1", "known_error": "In our tests on 28 metals, its plasma frequencies missed the measured ones by 13% in the median and were mostly too high, most of all in the magnets Fe and FeSn, at 1.7 and 2.6 times the measured."}, "notes": ["BoltzTraP2 interpolated the bands from 468 irreducible k-points. The sums over the Fermi surface are at 300 K, without spin–orbit coupling. The plasma frequency is Drude's, unscreened. All electrons are taken to have one mean free path λ, which isn't calculated. Correlations that make electrons heavier are left out.", "These are the figures of the magnetic order that is given, and can change much with that order.", "The remaining notes are on the crystal's structure and ground state.", "r²SCAN can give a metal moments that are too large, or that the real one lacks, and can choose the wrong order."], "structure": {"cell": {"a": 4.524, "c": 7.167}, "sites": [["Ti", "1a", 0, 0, 0], ["Rh", "1b", 0, 0, 0.5], ["In", "1c", 0.5, 0.5, 0], ["In", "4i", 0, 0.5, 0.2891]], "relaxed_in": "r²SCAN", "starting_structure": "a calculated one from the Alexandria database"}, "values": {"plasma_frequency_eV": 3.26, "rms_fermi_velocity_1e5_m_per_s": 4.21, "resistivity_times_mean_free_path_1e-16_ohm_m2": 21.6, "lowest_plasma_frequency_eV": 3.0, "highest_plasma_frequency_eV": 3.38, "resistivity_times_mean_free_path_along_best_axis_1e-16_ohm_m2": 19.0, "resistivity_times_mean_free_path_along_worst_axis_1e-16_ohm_m2": 29.7}, "ground_state": {"method": "r²SCAN", "program": "dft", "energy_above_hull_meV_per_atom": 74, "magnetic_order": "antiferromagnetic"}, "notes_on_the_results": {"notes": ["The plasma frequency is 3.38 eV in the ab plane and 3.00 along c, with a root mean square of 3.26. On their own k-mesh, these sums have 0.48 states per eV and atom at the Fermi level.", "The resistivity times λ is 19.0 × 10⁻¹⁶ Ω m² in the ab plane and 29.7 along c, with a harmonic mean of 21.6."]}, "run_times": {"this_property": ["r²SCAN single point with band energies, 7 runs (14 atoms, 384 k-points, spin-polarised): from 14 s (bands at 36 k-points) to 1.7 min (bands at 320 k-points) on 16 vCPUs, summing to 6.3 min.", "BoltzTraP2, band interpolation and Boltzmann transport, 4 runs (14 atoms, 14 bands): from 4 s (36 irreducible k-points) to 9 s (468 irreducible k-points) on 4 vCPUs, summing to 22 s.", "Together these used 1.7 vCPU-hours."]}}